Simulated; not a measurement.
{"formula": "Co2AlGe2", "space_group": "P-3m1", "property": "optical response and colour of a metal", "method": {"name": "r²SCAN", "program": "dft", "known_error": "In our tests on 21 metals, its reflectance near 633 nm missed the measured one by 4 percentage points in the median, but by 19 to 28 in copper, TiN and AuAl₂, and in an earlier test by 38 in VN."}, "notes": ["The spectrum is that of independent particles, without local fields or spin–orbit coupling. The free electrons' damping isn't calculated, but taken as 0.1 eV. The transitions between bands are smeared by 0.1 eV, and their lifetimes, which would smooth peaks and dips, are left out.", "A reflectance is a flat surface's at normal incidence, and the colour is that of its mirror reflection in daylight. They and ε are means over polarisations. The film is free-standing and has that mean ε, and the sunlight is AM1.5G. The sphere is far smaller than the wavelength, and a value for a range is a mean over photon energy.", "The lowest plasmon is taken as the first energy at which ε₁ rises through zero with an ε₂ under 2, or under 5 if that zero is sharp. The strongest peak of energy loss can lie far higher. Over 8 eV ε₁ often grazes zero, so the plasmon can be many eV wide, and another zero could have counted. Its energy hasn't been tested against measurement.", "The remaining notes are on the crystal's structure and ground state.", "r²SCAN puts the magnetic metals Cr, Fe and Co too low in energy beside many of their compounds, so one that has been made can seem unstable, most of all where that element is among its competing phases."], "structure": {"cell": {"a": 4.023, "c": 4.72}, "sites": [["Co", "2d", "1/3", "2/3", 0.1565], ["Al", "1a", 0, 0, 0], ["Ge", "2d", "1/3", "2/3", 0.6564]], "relaxed_in": "r²SCAN", "starting_structure": "a calculated one from the Alexandria database"}, "values": {"unscreened_plasma_energy_of_free_electrons_eV": 4.09, "least_unscreened_plasma_energy_over_polarisations_eV": 3.45, "polarisation_of_plasmon_and_onset": "across c", "lowest_plasmon_eV": 19.57, "interband_onset_eV": null, "reflectance_percent": {"450 nm": 42, "550 nm": 47, "633 nm": 48, "650 nm": 48}, "permittivity_at_633_nm": {"ε1": 5.4, "ε2": 17}, "interband_ε2": {"0.5 eV": 31, "0.75 eV": 18, "1 eV": 12, "1.25 eV": 20, "1.5 eV": 20, "2 eV": 17, "3 eV": 10, "5 eV": 19}, "colour_CIELAB": {"L*": 74, "a*": 0, "b*": 5, "C*": 5}, "sunlight_absorbed_by_an_opaque_piece_percent": 51, "daylight_through_a_10_nm_film_percent": 28, "width_of_hyperbolic_range_eV": 0.0, "absorption_of_a_small_sphere_in_water_um2_per_um3": {"400 to 700 nm": 15, "700 to 1350 nm": 6.1}, "mean_interband_ε2_from_800_to_2500_nm": 19}, "ground_state": {"method": "r²SCAN", "program": "dft", "energy_above_hull_meV_per_atom": 81, "magnetic_order": "none"}, "notes_on_the_results": {"notes": ["The free electrons' plasma energy is 4.09 eV (4.4 across c and 3.4 along c). The plasmon is given for light polarised across c, where the crystal conducts best. That polarisation's ε₁ first rises through zero at 1.01 eV, but with an ε₂ of 11 that is too damped to count as a plasmon. The lowest zero that is sharp, or has little loss, is the plasmon at 19.57 eV.", "Up to 8 eV, the mean ε₂ of the transitions between bands has local peaks of 21 at 1.4 eV and 25 at 5.2 eV. For light polarised across c, the ε₂ of the transitions between bands is already over 1 at 0.3 eV, the lowest energy that is looked at, so no onset is given. A clear window, in which it stays under 1 just above the plasmon, is looked for only where the plasmon lies under 5 eV.", "Between 0.5 and 5 eV, a small sphere of it in water absorbs with its most prominent peak at 3.36 eV, where its cross-section for each volume is 23 μm² per μm³ and ε is 2.8 + 8.6i for the polarisation that absorbs most. The sphere's plasmon needs ε₁ near −3.5 and a small ε₂.", "From 0.81 eV to 1.01 eV, ε₁ is negative for one polarisation and positive for another, and that is the widest of several such stretches. But to count as hyperbolic it has to be larger in size than ε₂ in both, and no such range is 0.05 eV wide. Within that stretch it comes nearest at 0.91 eV, where ε is −8.7 + 14i across c and 8.8 + 15i along c."]}, "run_times": {"this_property": ["r²SCAN single point with independent-particle optics (5 atoms, 972 k-points, 32 empty bands): 14 min on 4 vCPUs (AMD EPYC)."]}}